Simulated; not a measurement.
{"formula": "Ca3Pt9SiB2", "space_group": "P-3m1", "property": "plasma frequency and Fermi velocity", "method": {"name": "r²SCAN", "program": "The DFT code and BoltzTraP2 26.3.1", "known_error": "In our tests on 28 metals, its plasma frequencies missed the measured ones by 13% in the median and were mostly too high, most of all in the magnets Fe and FeSn, at 1.7 and 2.6 times the measured."}, "notes": ["BoltzTraP2 interpolated the bands from 285 irreducible k-points. The sums over the Fermi surface are at 300 K, without spin–orbit coupling. The plasma frequency is Drude's, unscreened. All electrons are taken to have one mean free path λ, which isn't calculated. Correlations that make electrons heavier are left out."], "values": {"plasma_frequency_eV": 3.47, "rms_fermi_velocity_1e5_m_per_s": 5.4, "resistivity_times_mean_free_path_1e-16_ohm_m2": 23.6, "lowest_plasma_frequency_eV": 3.36, "highest_plasma_frequency_eV": 3.67, "resistivity_times_mean_free_path_along_best_axis_1e-16_ohm_m2": 22.9, "resistivity_times_mean_free_path_along_worst_axis_1e-16_ohm_m2": 24.0}, "structure": {"cell": {"a": 5.721, "c": 8.889}, "sites": [["Ca", "1a", 0, 0, 0], ["Ca", "2d", "1/3", "2/3", 0.3961], ["Pt", "3e", 0.5, 0, 0], ["Pt", "6i", 0.1613, 0.8387, 0.709], ["Si", "1b", 0, 0, 0.5], ["B", "2d", "1/3", "2/3", 0.8464]], "relaxed_in": "r²SCAN", "starting_structure": "a calculated one from the Alexandria database"}, "ground_state": {"method": "r²SCAN", "program": "dft", "energy_above_hull_meV_per_atom": 96, "magnetic_order": "none"}, "notes_on_the_results": {"notes": ["The plasma frequency is 3.36 eV in the ab plane and 3.67 along c, with a root mean square of 3.47. On their own k-mesh, these sums have 0.27 states per eV and atom at the Fermi level.", "The resistivity times λ is 24.0 × 10⁻¹⁶ Ω m² in the ab plane and 22.9 along c, with a harmonic mean of 23.6."]}, "run_times": {"this_property": ["r²SCAN single point with band energies, 5 runs (15 atoms, 240 k-points): from 12 s (bands at 50 k-points) to 52 s (bands at 320 k-points) on 16 vCPUs (Intel Xeon), summing to 2.9 min.", "BoltzTraP2, band interpolation and Boltzmann transport, 3 runs (15 atoms, 6 bands): from 4 s (50 irreducible k-points) to 5 s (285 irreducible k-points) on 4 vCPUs (Intel Xeon), summing to 14 s.", "Together these used 48 vCPU-minutes."]}}